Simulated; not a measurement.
{"series": "added X (1.2 per nm², or 1/12 for each (1×1) cell of the unreconstructed face), on bare Al(111)", "what_changes": "the halogen X", "about": "These values are gathered from the members' own records, and the series may have further members that aren't given here. A pair of members is compared in the methods that have both. The methods disagree on it if two put it in opposite orders, each by more than any stated margin, and it's otherwise too close to tell if one is within that margin. Signs are counted likewise. A percentage is null where the mean size is within the margin. Agreement between methods doesn't show that they're right.", "quantities": [{"quantity": "the mean energy of 1/2 X₂(g) → X(surface), in eV", "methods_and_checks": ["r²SCAN+rVV10, on the lowest structures that a search on learned potentials and DFT's relaxations found. A mean or a change counts from the starting surface. RPBE and rev-vdW-DF2 are single points on the r²SCAN+rVV10 structures and lattice, and of those only rev-vdW-DF2 has dispersion. The cell keeps the untreated lattice, so a modified layer can be strained. Energies have no zero-point, thermal or spin–orbit terms, and none is a barrier. Against measurements, r²SCAN+rVV10 overbound atoms on metals by a mean 12% of their bonds (28% for halogens), where RPBE erred by 5%, and its shifts of levels were off by 38%. Both missed our marks."], "members": [{"member": "F", "note": "The added atoms lie on the surface, and break none of its back bonds.", "r²SCAN+rVV10": -4.2, "RPBE": -3.84, "rev-vdW-DF2": -4.08}, {"member": "Cl", "note": "The added atoms lie on the surface, and break none of its back bonds.", "r²SCAN+rVV10": -2.23, "RPBE": -1.87, "rev-vdW-DF2": -2.14}, {"member": "Br", "note": "The added atoms lie on the surface, and break none of its back bonds.", "r²SCAN+rVV10": -1.9, "RPBE": -1.51, "rev-vdW-DF2": -1.81}, {"member": "I", "note": "The added atoms lie on the surface, and break none of its back bonds.", "r²SCAN+rVV10": -1.46, "RPBE": -1.03, "rev-vdW-DF2": -1.39}], "agreement": {"margin": 0.03, "all methods": {"on_each_member's_sign": {"agree": 4, "disagree": 0}, "on_each_pair's_order": {"agree": 6, "disagree": 0}}, "RPBE against r²SCAN+rVV10": {"on_each_member's_sign": {"agree": 4, "disagree": 0}, "on_each_pair's_order": {"agree": 6, "disagree": 0}, "mean_difference": 0.385, "mean_absolute_difference_as_percent_of_the_mean_size": 15.7, "mean_absolute_difference_in_changes_between_members_as_percent_of_their_mean_size": 2.8}, "rev-vdW-DF2 against r²SCAN+rVV10": {"on_each_member's_sign": {"agree": 4, "disagree": 0}, "on_each_pair's_order": {"agree": 6, "disagree": 0}, "mean_difference": 0.0925, "mean_absolute_difference_as_percent_of_the_mean_size": 3.8, "mean_absolute_difference_in_changes_between_members_as_percent_of_their_mean_size": 1.8}}}, {"quantity": "the change of the work function, in eV", "methods_and_checks": ["r²SCAN+rVV10, on the lowest structures that a search on learned potentials and DFT's relaxations found. A mean or a change counts from the starting surface. RPBE and rev-vdW-DF2 are single points on the r²SCAN+rVV10 structures and lattice, and of those only rev-vdW-DF2 has dispersion. The cell keeps the untreated lattice, so a modified layer can be strained. Energies have no zero-point, thermal or spin–orbit terms, and none is a barrier. Against measurements, r²SCAN+rVV10 overbound atoms on metals by a mean 12% of their bonds (28% for halogens), where RPBE erred by 5%, and its shifts of levels were off by 38%. Both missed our marks."], "members": [{"member": "F", "r²SCAN+rVV10": 0.57, "RPBE": 0.56, "rev-vdW-DF2": 0.56}, {"member": "Cl", "r²SCAN+rVV10": 0.63, "RPBE": 0.63, "rev-vdW-DF2": 0.62}, {"member": "Br", "r²SCAN+rVV10": 0.62, "RPBE": 0.61, "rev-vdW-DF2": 0.61}, {"member": "I", "r²SCAN+rVV10": 0.23, "RPBE": 0.24, "rev-vdW-DF2": 0.26}], "agreement": {"margin": 0.03, "all methods": {"on_each_member's_sign": {"agree": 4, "disagree": 0}, "on_each_pair's_order": {"agree": 5, "disagree": 0, "too_close_to_tell": 1}}, "RPBE against r²SCAN+rVV10": {"on_each_member's_sign": {"agree": 4, "disagree": 0}, "on_each_pair's_order": {"agree": 5, "disagree": 0, "too_close_to_tell": 1}, "mean_difference": -0.0025, "mean_absolute_difference_as_percent_of_the_mean_size": 1.5, "mean_absolute_difference_in_changes_between_members_as_percent_of_their_mean_size": 5.6}, "rev-vdW-DF2 against r²SCAN+rVV10": {"on_each_member's_sign": {"agree": 4, "disagree": 0}, "on_each_pair's_order": {"agree": 5, "disagree": 0, "too_close_to_tell": 1}, "mean_difference": 0.0, "mean_absolute_difference_as_percent_of_the_mean_size": 2.9, "mean_absolute_difference_in_changes_between_members_as_percent_of_their_mean_size": 9.6}}}, {"quantity": "the energy to take off AlX(g), in eV", "methods_and_checks": ["r²SCAN+rVV10. Each value is one local removal from the lowest structure that a search found, with ligands from within 5 Å. What stays behind was only relaxed, so a value is an upper bound, and can jump by several eV between members with the atom that was within reach and how well its hole heals. All the methods share those structures, so their agreement doesn't make such a jump a trend in etching. None has been checked against a measurement. RPBE and rev-vdW-DF2 are single points on the r²SCAN+rVV10 structures and lattice, and of those only rev-vdW-DF2 has dispersion. The cell keeps the untreated lattice, so a modified layer can be strained. Energies have no zero-point, thermal or spin–orbit terms, and none is a barrier."], "members": [{"member": "F", "note": "Bonds cut: 9 Al–Al and 1 Al–F. It had none of its 1 ligand, and took 1 from other atoms.", "r²SCAN+rVV10": 2.5, "RPBE": 1.78, "rev-vdW-DF2": 1.92}, {"member": "Cl", "note": "Bonds cut: 9 Al–Al and 1 Al–Cl. It had none of its 1 ligand, and took 1 from other atoms.", "r²SCAN+rVV10": 2.7, "RPBE": 1.88, "rev-vdW-DF2": 2.16}, {"member": "Br", "note": "Bonds cut: 9 Al–Al and 1 Al–Br. It had none of its 1 ligand, and took 1 from other atoms.", "r²SCAN+rVV10": 2.78, "RPBE": 1.92, "rev-vdW-DF2": 2.23}, {"member": "I", "note": "Bonds cut: 9 Al–Al and 1 Al–I. It had 1 of its 1 ligand already.", "r²SCAN+rVV10": 2.93, "RPBE": 1.98, "rev-vdW-DF2": 2.37}], "agreement": {"margin": 0.03, "all methods": {"on_each_member's_sign": {"agree": 4, "disagree": 0}, "on_each_pair's_order": {"agree": 6, "disagree": 0}}, "RPBE against r²SCAN+rVV10": {"on_each_member's_sign": {"agree": 4, "disagree": 0}, "on_each_pair's_order": {"agree": 6, "disagree": 0}, "mean_difference": -0.838, "mean_absolute_difference_as_percent_of_the_mean_size": 30.7, "mean_absolute_difference_in_changes_between_members_as_percent_of_their_mean_size": 53.3}, "rev-vdW-DF2 against r²SCAN+rVV10": {"on_each_member's_sign": {"agree": 4, "disagree": 0}, "on_each_pair's_order": {"agree": 6, "disagree": 0}, "mean_difference": -0.557, "mean_absolute_difference_as_percent_of_the_mean_size": 20.4, "mean_absolute_difference_in_changes_between_members_as_percent_of_their_mean_size": 9.5}}}]}